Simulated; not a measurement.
{"formula": "Ti5Re4Rh", "space_group": "P4/mmm", "property": "relaxed structure and formation energy", "method": {"name": "r²SCAN", "program": "our DFT code", "known_error": "On alloys and other crystals with few anions or none in our tests, it missed measured formation enthalpies by 0.05 eV per atom and volumes by 1.5% on average. Its competing phases and elements may have used any of our builds. Put on one zero, their energies agreed within 0.13 meV per atom in nine of ten, but about one magnetic run in fifty ended in another state."}, "notes": ["A learned potential took the relaxation's first steps, and DFT finished it. No distortion of lower symmetry was looked for, except any that an order of spins or orbitals brings, so the crystal may be unstable against one.", "The values with spin–orbit coupling rest on a further run, with no atom moved. All the others leave it out. In our tests on six compounds, our DFT code and VASP differed by 0.01 eV per atom on average in the coupling's effect on the formation energy.", "The hull is built from a list of measured and predicted phases of these elements, in the same method. Most of those were relaxed by a learned potential and then loosely by DFT, which in a few left the potential's cell as it was.", "In our tests the cohesive energies of 22 transition metals missed by 0.4 eV per atom on average, and a compound carries its elements' errors in proportion.", "The states at the Fermi level are averaged over about 0.1 eV.", "A label such as Ti1 counts that element's sites, in the structure's order.", "The formation energy is relative to ω-Ti (lower in r²SCAN than its usual form), hcp Re and fcc Rh.", "Our list of phases has no other structure of this formula, so none was compared."], "values": {"formation_energy_eV_per_atom": -0.559, "energy_above_hull_meV_per_atom": 28, "cohesive_energy_eV_per_atom": 6.46, "band_gap_eV": 0.0, "states_at_fermi_level_per_eV_per_atom": 0.54, "unenhanced_sommerfeld_coefficient_mJ_per_K2_per_mol_of_atoms": 1.27, "density_g_per_cm3": 12.1, "volume_Å3_per_atom": 14.92, "magnetic_order": "none", "formation_energy_with_spin_orbit_eV_per_atom": -0.544, "band_gap_with_spin_orbit_eV": 0.0, "states_at_fermi_level_with_spin_orbit_per_eV_per_atom": 0.51, "dimensions_of_bonding": 3, "is_polar": false, "nearest_neighbours_Å": {"Ti–Re": 2.65, "Ti–Rh": 2.71}, "neighbours": {"Ti1": "8 Re at 2.68 Å and 6 Ti (4 at 3.10 and 2 at 3.12 Å)", "Ti2": "8 Re at 2.69 Å and 6 Ti (1 at 3.05, 4 at 3.10 and 1 at 3.12 Å)", "Ti3": "4 Re at 2.65 Å, 4 Rh at 2.71 Å and 6 Ti (1 at 3.05, 4 at 3.10 and 1 at 3.19 Å)", "Re1": "8 Ti (4 at 2.68 and 4 at 2.69 Å) and 6 Re (5 at 3.10 and 1 at 3.13 Å)", "Re2": "8 Ti (4 at 2.65 and 4 at 2.69 Å), 1 Rh at 3.08 Å and 5 Re (4 at 3.10 and 1 at 3.13 Å)", "Rh": "8 Ti at 2.71 Å, 2 Re at 3.08 Å and 4 Rh at 3.10 Å"}, "lowest_mixture_of_other_formulas": [{"formula": "TiRe", "space_group": "Imma", "share_of_atoms": 0.6, "formation_energy_eV_per_atom": -0.476, "structure_is_by_analogy": true}, {"formula": "Ti2ReRh", "space_group": "P4/mmm", "share_of_atoms": 0.4, "formation_energy_eV_per_atom": -0.753, "structure_is_from": "OQMD"}], "energy_above_that_mixture_meV_per_atom": 28}, "structure": {"cell": {"a": 3.099, "c": 15.533}, "sites": [["Ti", "1a", 0, 0, 0], ["Ti", "2g", 0, 0, 0.2006], ["Ti", "2g", 0, 0, 0.3973], ["Re", "2h", 0.5, 0.5, 0.0998], ["Re", "2h", 0.5, 0.5, 0.3015], ["Rh", "1d", 0.5, 0.5, 0.5]], "relaxed_in": "r²SCAN", "before_relaxation": {"source": "a calculated one from the Open Quantum Materials Database", "space_group": "P4/mmm", "cell": {"a": 3.104, "c": 15.563}, "sites": [["Ti", "1a", 0, 0, 0], ["Ti", "2g", 0, 0, 0.2005], ["Ti", "2g", 0, 0, 0.397], ["Re", "2h", 0.5, 0.5, 0.0997], ["Re", "2h", 0.5, 0.5, 0.3011], ["Rh", "1d", 0.5, 0.5, 0.5]]}}, "notes_on_the_results": {"notes": ["The TiRe in the mixture lies 49 meV per atom below a measured form, which is in space group Pm-3m (COD 1523516).", "The relaxed crystal is itself among the listed phases, one from OQMD.", "No lower state came from starting with parallel or opposed spins."]}, "run_times": {"relaxation_and_ground_state": ["The learned potential PET-MAD, first guess at the structure, which DFT may not use (10 atoms): 16 s on 4 vCPUs (AMD EPYC).", "Our DFT code, r²SCAN single point, 9 runs (10 atoms): from 9 s (256 k-points, light settings) to 35 s (576 k-points) on 4 vCPUs (Intel Xeon), summing to 3.5 min.", "Our DFT code, r²SCAN single point, 2 runs (20 atoms, 128 k-points, spin-polarised, light settings): 19 to 20 s each on 16 vCPUs (Intel Xeon).", "Our DFT code, r²SCAN relaxation, 2 runs (10 atoms): 6 s (288 k-points, 5 steps) and 14 s (576 k-points, 4 steps) on 16 vCPUs (Intel Xeon).", "Our DFT code, r²SCAN single point with band energies (10 atoms, 324 k-points, bands at 162 k-points): 18 s on 16 vCPUs (Intel Xeon).", "Our DFT code, r²SCAN single point with density of states (10 atoms, 162 k-points, 1,296-point k-mesh for the density of states): 29 s on 4 vCPUs (Intel Xeon).", "Our DFT code, r²SCAN+SOC single point with density of states (10 atoms, 162 k-points, 1,296-point k-mesh for the density of states): 41 s on 16 vCPUs (Intel Xeon).", "Together these used 49 vCPU-minutes."]}}